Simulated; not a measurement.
{"formula": "Rb2PbU3S8", "space_group": "R3m", "property": "band gap", "method": {"name": "HSE06, without phonons or spin–orbit coupling", "program": "dft", "known_error": "We have no test on such magnets, and in our tests on four magnetic dioxides of actinides HSE06 missed the measured gap by 0.3 eV on average."}, "notes": ["The least direct gap is taken within one spin.", "Spin–orbit coupling, which is left out, may narrow this gap.", "In our tests on 186 insulators with lead, it took 0.3 eV off the gap in the median, and up to 1.4.", "HSE06 with spin–orbit coupling isn't set up here for magnets.", "Coordinates of k are in the reciprocal axes of the conventional cell.", "The remaining notes are on the crystal's structure and ground state.", "A partly filled 5f shell has several states in r²SCAN, and a calculation can end in one that is up to 0.1 eV per atom above the lowest, with another gap and another ranking of the magnetic orders.", "The ground state's moments on uranium are the spins alone, without the orbital moments that spin–orbit coupling brings. The real moments on uranium, and their order, may be quite different, or they may vanish.", "r²SCAN puts the filled 5f levels of uranium too high and the empty ones too low, so the real gap may be much wider than r²SCAN's.", "The ground state's two gaps alone don't show whether spin–orbit coupling has inverted the bands.", "r²SCAN+rVV10 can choose the wrong magnetic order, or give one to a crystal that really has none."], "caution": "Some of these results are doubtful; see the notes after them.", "structure": {"cell": {"a": 8.153, "c": 23.546}, "sites": [["Rb", "3a", 0, 0, 0], ["Rb", "3a", 0, 0, 0.3614], ["Pb", "3a", 0, 0, 0.6098], ["U", "9b", 0.1686, 0.8314, 0.831], ["S", "3a", 0, 0, 0.2255], ["S", "3a", 0, 0, 0.7726], ["S", "9b", 0.152, 0.848, 0.1056], ["S", "9b", 0.1743, 0.8257, 0.5615]], "relaxed_in": "r²SCAN+rVV10", "starting_structure": "a calculated one from the Alexandria database"}, "values": {"band_gap_eV": 2.16, "gap_type": "indirect, but nearly direct", "valence_top_at": "Γ", "conduction_bottom_at": "zone-boundary point k = (0, 0, 1.5)", "least_direct_gap_eV": 2.18, "least_direct_gap_at": "zone-boundary point k = (0, 0, 1.5)", "band_gap_with_spin_orbit_eV": null}, "ground_state": {"method": "r²SCAN+rVV10", "program": "dft", "energy_above_hull_meV_per_atom": 90, "band_gap_eV": 0.4, "band_gap_with_spin_orbit_eV": 0.32, "magnetic_order": "ferromagnetic", "kind_of_order_is_decided_in_this_method": false}, "notes_on_the_results": {"notes": ["Both edges belong to the majority spin.", "HSE06's state is the lower of two that were found with the d or f orbitals filled differently, by 3 meV per atom.", "The remaining notes are on the crystal's structure and ground state.", "The magnetic order is undecided, since the lowest states are too close to rank with confidence."]}, "run_times": {"this_property": ["HSE06 single point with band energies, 2 runs (14 atoms, 16 k-points, bands at 4 k-points, spin-polarised): 3.6 to 11 min each on 16 vCPUs.", "PBEsol+U single point, 2 runs (14 atoms, 9 k-points, spin-polarised): 25 s to 3.5 min each on 4 vCPUs (Intel Xeon).", "PBEsol+U search for the lowest filling of the orbitals (14 atoms, 9 k-points, spin-polarised, light settings): 7.6 min on 4 vCPUs (Intel Xeon).", "Together these used 4.6 vCPU-hours."]}}